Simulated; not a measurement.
{"material": "amorphous La₂Si₂O₇ on Si", "family": "amorphous insulators on silicon, germanium and other cubic channels", "design": {"channel": "Si", "host": "Si", "guest": "La", "share": 0.5, "nitrogen": 0}, "what": "one cell of amorphous La₂Si₂O₇", "formula": "La18O63Si18", "method": "Quenched from the melt with the learned potential PET-MAD, which also gave the vibrations, and relaxed with its cell in r²SCAN (our DFT code). The gap with vibrations is from one snapshot, so its difference from the gap at rest is noisy. A gap is at Γ. It passes over one filled level for every 20 anions, and up to as many empty ones that are spread over fewer than ten atoms. The optical permittivity is from r²SCAN in VASP.", "check_against_measurements": {"summary": "This method failed its check, against internal photoemission from one group on 12 channels and photoemission from seven groups on silicon. Between channels, a change in the insulator's conduction edge over the channel's valence edge was 0.68 eV off (root mean square), where 0.5 was allowed and predicting no change gives 0.70. A change of insulator was 0.69 eV off for electrons, against 0.64, and 0.87 for holes, against 0.92. Without silica, both were about twice as far off as predicting no change. Against internal photoemission, the conduction edges of insulators other than silica lay 0.5 eV too low on silicon, on average, and 0.5 eV too high on germanium. Barriers for holes were 0.7 eV too high on average, and Al₂O₃'s and HfO₂'s on silicon 0.9 to 2.3 eV too high. Nine of the alloy channels weren't compared, SiGe among them. The channel's gap, which the barrier for electrons subtracts, is unchecked, as are the density, the permittivity and the bonds.", "properties": {}}, "caveats": ["By our own rule, a cell is partly crystallised if its cations' strongest Bragg peak is over half a perfect crystal's. Glassy ones have 0.15 to 0.4 of it, and some lie between.", "The hybrid's gaps of these glasses can miss those of real films by about 2 eV either way. Silica's is 9.9 eV against a measured 8.9 (Afanas'ev and Stesmans, 2000)."], "quench_ps": 13.8, "partly_crystallised": false, "density_g_cm3": 4.532, "optical_permittivity_zz": 3.188, "gap_ev": {"r2scan": 4.91, "hse06": 5.601, "dielectric_dependent_pbe0": 6.922, "dielectric_dependent_pbe0_with_vibrations": 7.218}, "cations": {"La": {"anions_around": 7.111, "median_bond_angstrom": 2.539}, "Si": {"anions_around": 4.0, "median_bond_angstrom": 1.628}}, "largest_force_left_ev_angstrom": 0.025, "structure_from_learned_potential": {"lattice_angstrom": [[11.364, 0.0, 0.0], [0.0, 11.364, 0.0], [0.0, 0.0, 11.364]], "sites_fractional": [["Si", 0.4625, 0.8201, 0.3604], ["Si", 0.1119, 0.7512, 0.4304], ["O", 0.1448, 0.8039, 0.5578], ["La", 0.8428, 0.559, 0.3301], ["La", 0.4825, 0.5298, 0.5033], ["O", 0.2958, 0.5919, 0.6138], ["Si", 0.4123, 0.0582, 0.8398], ["La", 0.0005, 0.7642, 0.1669], ["O", 0.473, 0.3328, 0.6183], ["O", 0.773, 0.9228, 0.4203], ["Si", 0.9697, 0.2772, 0.4106], ["O", 0.7041, 0.5191, 0.4904], ["O", 0.6065, 0.13, 0.6047], ["La", 0.6624, 0.937, 0.6337], ["O", 0.4281, 0.6921, 0.8147], ["O", 0.1724, 0.1276, 0.0203], ["O", 0.8686, 0.0814, 0.7242], ["Si", 0.2039, 0.7483, 0.9722], ["O", 0.9097, 0.0071, 0.9496], ["O", 0.1081, 0.4675, 0.8854], ["La", 0.7645, 0.0346, 0.2234], ["Si", 0.5578, 0.6563, 0.7591], ["O", 0.0487, 0.3488, 0.3165], ["O", 0.188, 0.7102, 0.8364], ["O", 0.959, 0.7555, 0.414], ["O", 0.9664, 0.9654, 0.2299], ["O", 0.3786, 0.1031, 0.2543], ["O", 0.6931, 0.3862, 0.9782], ["La", 0.9625, 0.3781, 0.7655], ["O", 0.4345, 0.1778, 0.4519], ["Si", 0.0185, 0.0443, 0.3354], ["O", 0.6043, 0.1257, 0.3046], ["La", 0.2708, 0.9847, 0.1334], ["O", 0.9229, 0.1548, 0.3448], ["La", 0.5977, 0.34, 0.2215], ["Si", 0.3548, 0.3526, 0.0414], ["Si", 0.4787, 0.0825, 0.3499], ["Si", 0.6475, 0.766, 0.1961], ["O", 0.0417, 0.903, 0.7872], ["La", 0.2501, 0.2742, 0.3414], ["O", 0.8518, 0.3584, 0.4349], ["O", 0.7862, 0.7356, 0.2035], ["Si", 0.2013, 0.1822, 0.8948], ["Si", 0.7378, 0.3847, 0.5219], ["La", 0.2844, 0.5099, 0.8131], ["Si", 0.8904, 0.8707, 0.4772], ["O", 0.2509, 0.4144, 0.4871], ["O", 0.4866, 0.9527, 0.4156], ["O", 0.4725, 0.2874, 0.0737], ["O", 0.8655, 0.8366, 0.6121], ["O", 0.9247, 0.7716, 0.9442], ["O", 0.6354, 0.8976, 0.1402], ["O", 0.4538, 0.9462, 0.7575], ["O", 0.5763, 0.6821, 0.1033], ["O", 0.2871, 0.2995, 0.9209], ["O", 0.5629, 0.7398, 0.6408], ["Si", 0.8105, 0.057, 0.8518], ["La", 0.775, 0.5828, 0.999], ["O", 0.0325, 0.2379, 0.5317], ["O", 0.1357, 0.6084, 0.4314], ["Si", 0.9937, 0.8938, 0.9189], ["O", 0.6277, 0.311, 0.4593], ["O", 0.9161, 0.3413, 0.9847], ["O", 0.1657, 0.6503, 0.0699], ["O", 0.2617, 0.3613, 0.1516], ["O", 0.9958, 0.9748, 0.4634], ["O", 0.4123, 0.0132, 0.976], ["O", 0.3764, 0.4902, 0.0019], ["O", 0.452, 0.4839, 0.3057], ["O", 0.2729, 0.089, 0.8058], ["O", 0.399, 0.7384, 0.4562], ["O", 0.3308, 0.791, 0.0159], ["O", 0.0825, 0.514, 0.6388], ["O", 0.7664, 0.1859, 0.9008], ["O", 0.5889, 0.7537, 0.3283], ["O", 0.7247, 0.4879, 0.203], ["O", 0.1534, 0.802, 0.3062], ["La", 0.6008, 0.3244, 0.7942], ["La", 0.3382, 0.7968, 0.6549], ["O", 0.9467, 0.57, 0.1492], ["O", 0.5465, 0.5195, 0.7255], ["O", 0.4914, 0.1708, 0.824], ["O", 0.7031, 0.9657, 0.8391], ["La", 0.3757, 0.6228, 0.172], ["O", 0.1496, 0.0888, 0.3194], ["La", 0.9847, 0.6962, 0.7342], ["La", 0.056, 0.0671, 0.6598], ["Si", 0.5338, 0.2318, 0.5421], ["La", 0.5344, 0.8449, 0.9539], ["O", 0.0931, 0.2151, 0.8078], ["O", 0.3946, 0.8293, 0.2375], ["O", 0.8761, 0.5538, 0.8166], ["O", 0.6542, 0.6919, 0.8575], ["La", 0.074, 0.4327, 0.0803], ["O", 0.1154, 0.8699, 0.003], ["O", 0.7651, 0.3507, 0.6547], ["Si", 0.1865, 0.5272, 0.5409], ["Si", 0.7891, 0.2834, 0.0074], ["O", 0.7647, 0.2215, 0.1317]]}, "structure_after_r2scan": {"lattice_angstrom": [[11.827, 0.169, 0.151], [0.169, 11.441, 0.151], [0.151, 0.151, 10.874]], "sites_fractional": [["Si", 0.4678, 0.8232, 0.3504], ["Si", 0.1262, 0.762, 0.4162], ["O", 0.1609, 0.815, 0.5439], ["La", 0.8445, 0.5469, 0.3385], ["La", 0.4868, 0.5287, 0.5092], ["O", 0.2912, 0.5926, 0.6116], ["Si", 0.4172, 0.0486, 0.8385], ["La", 0.9872, 0.7627, 0.1664], ["O", 0.5008, 0.3244, 0.6158], ["O", 0.7837, 0.9183, 0.4211], ["Si", 0.9699, 0.2779, 0.4093], ["O", 0.6943, 0.4998, 0.4948], ["O", 0.6032, 0.0977, 0.5842], ["La", 0.6596, 0.9126, 0.6318], ["O", 0.4148, 0.6941, 0.8262], ["O", 0.1764, 0.135, 0.0131], ["O", 0.9137, 0.1383, 0.7409], ["Si", 0.1896, 0.7505, 0.9752], ["O", 0.9099, 0.0121, 0.9525], ["O", 0.1007, 0.474, 0.8753], ["La", 0.7593, 0.038, 0.2262], ["Si", 0.5379, 0.6492, 0.7672], ["O", 0.033, 0.3582, 0.3066], ["O", 0.1855, 0.718, 0.8323], ["O", 0.9803, 0.7602, 0.4101], ["O", 0.9593, 0.9664, 0.2325], ["O", 0.3579, 0.1013, 0.2608], ["O", 0.7015, 0.3903, 0.9863], ["La", 0.9631, 0.3727, 0.758], ["O", 0.4423, 0.1867, 0.4451], ["Si", 0.0085, 0.0445, 0.3381], ["O", 0.584, 0.1197, 0.2754], ["La", 0.2524, 0.984, 0.1387], ["O", 0.9202, 0.159, 0.3501], ["La", 0.5962, 0.351, 0.2185], ["Si", 0.3493, 0.3612, 0.0511], ["Si", 0.468, 0.0839, 0.3414], ["Si", 0.6611, 0.7668, 0.2038], ["O", 0.0315, 0.9078, 0.775], ["La", 0.2367, 0.2598, 0.3579], ["O", 0.8628, 0.3555, 0.4661], ["O", 0.7923, 0.7298, 0.2227], ["Si", 0.2173, 0.1938, 0.8864], ["Si", 0.7346, 0.3679, 0.5337], ["La", 0.2796, 0.518, 0.821], ["Si", 0.8978, 0.8657, 0.4803], ["O", 0.2536, 0.4173, 0.4808], ["O", 0.4719, 0.953, 0.4131], ["O", 0.4757, 0.3122, 0.0599], ["O", 0.8645, 0.8113, 0.6127], ["O", 0.9225, 0.7762, 0.9459], ["O", 0.6532, 0.895, 0.1354], ["O", 0.455, 0.9338, 0.7577], ["O", 0.6005, 0.6799, 0.1119], ["O", 0.2968, 0.3084, 0.92], ["O", 0.5393, 0.7142, 0.6299], ["Si", 0.8299, 0.0778, 0.8426], ["La", 0.7715, 0.5857, 0.0007], ["O", 0.0566, 0.2366, 0.5159], ["O", 0.1656, 0.6212, 0.4081], ["Si", 0.9865, 0.8976, 0.9144], ["O", 0.6524, 0.2842, 0.4521], ["O", 0.9193, 0.3327, 0.9815], ["O", 0.1459, 0.6493, 0.0717], ["O", 0.2569, 0.3442, 0.1632], ["O", 0.9898, 0.9751, 0.475], ["O", 0.4031, 0.0042, 0.9816], ["O", 0.3452, 0.5029, 0.0257], ["O", 0.4528, 0.4959, 0.305], ["O", 0.288, 0.0967, 0.7972], ["O", 0.3931, 0.7338, 0.4331], ["O", 0.3071, 0.7869, 0.0299], ["O", 0.0761, 0.5252, 0.6133], ["O", 0.7616, 0.185, 0.9139], ["O", 0.5971, 0.7679, 0.3407], ["O", 0.7296, 0.4843, 0.2138], ["O", 0.165, 0.8116, 0.2822], ["La", 0.5864, 0.3181, 0.8207], ["La", 0.3383, 0.7965, 0.6483], ["O", 0.9402, 0.5665, 0.1452], ["O", 0.5201, 0.5109, 0.7518], ["O", 0.5035, 0.1503, 0.8235], ["O", 0.7449, 0.9852, 0.7941], ["La", 0.3308, 0.6325, 0.2122], ["O", 0.1362, 0.0822, 0.3191], ["La", 0.9897, 0.688, 0.7374], ["La", 0.08, 0.0749, 0.6602], ["Si", 0.5486, 0.2175, 0.5354], ["La", 0.5056, 0.825, 0.9829], ["O", 0.1224, 0.2364, 0.7899], ["O", 0.4167, 0.8325, 0.2147], ["O", 0.8755, 0.552, 0.8133], ["O", 0.6358, 0.6955, 0.8521], ["La", 0.069, 0.4299, 0.0797], ["O", 0.1037, 0.8724, 0.0002], ["O", 0.7487, 0.3376, 0.6758], ["Si", 0.1916, 0.5331, 0.5305], ["Si", 0.7948, 0.285, 0.0137], ["O", 0.7698, 0.2307, 0.1487]]}, "run_times": ["r²SCAN and HSE06 on the channel's crystal in our DFT code (8 atoms): 26 s on 16 vCPUs (Intel Xeon).", "melt, quench and vibrations of the glass with PET-MAD, 6 runs (99 atoms): 2,179 to 2,580 s each on 4 vCPUs (AMD EPYC).", "r²SCAN relaxation of the glass in our DFT code, 6 runs (99 atoms): 121 to 336 s each on 16 vCPUs (AMD EPYC, Intel Xeon).", "levels of the glass in our DFT code, once with HSE06 and twice with dielectric-dependent PBE0, 6 runs (99 atoms): 197 to 767 s each on 16 vCPUs (AMD EPYC, Intel Xeon).", "melt and quench of the insulator on the channel with PET-MAD, 10 runs (214 atoms): 912 to 1,301 s each on 16 vCPUs (AMD EPYC).", "r²SCAN relaxation of the stack in our DFT code, 10 runs (214 atoms): 134 to 313 s each on 16 vCPUs (AMD EPYC, Intel Xeon)."]}